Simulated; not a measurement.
{"formula": "Zr2NiGa2", "space_group": "C2/m", "property": "electric field gradients and quadrupole couplings", "method": {"name": "r²SCAN", "program": "our DFT code", "known_error": "In our tests on 74 crystals, none a known magnet or with a U, 83 quadrupole couplings lay typically 10% from the measured ones, but small ones can be far off, and in four salts with nearly degenerate d orbitals Fe's Mössbauer splittings were mostly 1.6 to 3 times too large."}, "notes": ["The gradients are for atoms at rest. Vzz is the tensor's principal value of largest size. A coupling is the size of eQVzz/h, for the isotope's tabulated quadrupole moment Q (Stone, IAEA, INDC(NDS)-0833, 2021). A site's number counts its element's sites in the structure's order.", "The gradient at Ni is less sure than the known error says. In our repeats of gradients over 0.3 × 10²¹ V/m² that passed our other checks, our DFT code's and VASP's sizes differed by over a quarter at 17 of 48 sites of Ni and 12 of 44 of Ir, against 4% of all others.", "The gradients are those of the magnetic state, whose order, uneven filling of the orbitals or slight distortion can give a site a gradient or an asymmetry that the structure's symmetry forbids. Where it makes a site's atoms differ, the largest is given. An NQR line leaves out the hyperfine field of that order, which would split it."], "caution": "Some of these results are doubtful; see the notes after them.", "values": {"sites": {"Zr1": {"Vzz_1e21_V_per_m2": -3.81, "asymmetry": 0.36, "isotope": "91Zr", "quadrupole_coupling_size_MHz": 16.2, "highest_NQR_line_MHz": 4.76}, "Zr2": {"Vzz_1e21_V_per_m2": 4.48, "asymmetry": 0.3, "isotope": "91Zr", "quadrupole_coupling_size_MHz": 19.0, "highest_NQR_line_MHz": 5.62}, "Ni": {"Vzz_1e21_V_per_m2": 3.68, "asymmetry": 0.38, "isotope": "61Ni", "quadrupole_coupling_size_MHz": 14.4, "highest_NQR_line_MHz": 7.39}, "Ga1": {"Vzz_1e21_V_per_m2": 5.86, "asymmetry": 0.8, "Vzz_axis": "at 72° to its shortest bond (to Ni)", "isotope": "69Ga", "quadrupole_coupling_size_MHz": 24.2, "highest_NQR_line_MHz": 13.3}, "Ga2": {"Vzz_1e21_V_per_m2": 3.32, "asymmetry": 0.08, "Vzz_axis": "along c (towards a neighbouring Ga)", "isotope": "69Ga", "quadrupole_coupling_size_MHz": 13.7, "highest_NQR_line_MHz": 6.87}}}, "structure": {"cell": {"a": 9.947, "b": 4.004, "c": 9.685, "beta": 116.93}, "sites": [["Zr", "4i", 0.0011, 0, 0.3253], ["Zr", "4i", 0.1854, 0, 0.1091], ["Ni", "4i", 0.2807, 0, 0.6591], ["Ga", "4i", 0.3512, 0, 0.4405], ["Ga", "4i", 0.4744, 0, 0.1169]], "relaxed_in": "r²SCAN", "starting_structure": "a calculated one from the Alexandria database"}, "ground_state": {"method": "r²SCAN", "program": "our DFT code", "energy_above_hull_meV_per_atom": 51, "magnetic_order": "ferromagnetic", "kind_of_order_is_decided_in_this_method": false}, "notes_on_the_results": {"notes": ["By Löwdin's projections, Ga1's p orbital along the axis of Vzz holds 0.81 electrons, and the two across it 0.93 each on average; Ga2's p orbital along the axis of Vzz holds 0.81 electrons, and the two across it 0.94 each on average. These counts move charge from anions to cations, so they compare only between sites with like neighbours, and to about 0.03 electron. In our tests an imbalance of under 0.2 electron followed the gradient poorly.", "At Zr1, Zr2 and Ni, a coarser mesh of k-points may change the gradient by up to a quarter, or by 0.04 × 10²¹ V/m² where it is small.", "The remaining notes are on the crystal's structure and ground state.", "The magnetic order is undecided, since the lowest states are too close to rank with confidence. DFT often gives a metal weak moments that the real one lacks, so this one's may not be real."]}, "run_times": {"this_property": ["Our DFT code, r²SCAN single point with electric field gradients, 2 runs (10 atoms, spin-polarised): 2.5 min (1,200 k-points) and 4.3 min (2,400 k-points) on 16 vCPUs (Intel Xeon).", "Our DFT code, r²SCAN single point (10 atoms, 540 k-points, spin-polarised): 2.1 min on 16 vCPUs (Intel Xeon).", "Together these used 2.4 vCPU-hours."]}}